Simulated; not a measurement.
{"formula": "Mn5Pd4Au", "space_group": "P4/mmm", "property": "altermagnetism and spin splitting", "method": {"name": "r²SCAN", "program": "dft", "known_error": "Its classing of a given order agreed with a second analysis for all 137 antiferromagnets in our tests, so it is as sure as the calculated order and structure."}, "notes": ["The values leave out spin–orbit coupling.", "The remaining notes are on the crystal's structure and ground state.", "r²SCAN can give a metal moments that are too large, or that the real one lacks, and can choose the wrong order.", "r²SCAN's large moments on Mn made several metals' volumes over 5% too large in our tests."], "caution": "The crystal's structure or ground state is in some doubt; see the notes after the results.", "values": {"is_altermagnet": false, "largest_spin_moment_within_a_sphere_μB": 4.15}, "structure": {"cell": {"a": 2.865, "c": 18.323}, "sites": [["Mn", "1a", 0, 0, 0], ["Mn", "2g", 0, 0, 0.1961], ["Mn", "2g", 0, 0, 0.3927], ["Pd", "2h", 0.5, 0.5, 0.0981], ["Pd", "2h", 0.5, 0.5, 0.2943], ["Au", "1d", 0.5, 0.5, 0.5]], "relaxed_in": "r²SCAN", "starting_structure": "a calculated one from the Alexandria database"}, "ground_state": {"method": "r²SCAN", "program": "dft", "energy_above_hull_meV_per_atom": 13, "magnetic_order": "antiferromagnetic"}, "notes_on_the_results": {"notes": ["In the calculated order, spins are opposed in all of the Mn1–Mn1 pairs at 2.87 Å and in all of the Mn2–Mn2 pairs at 2.87 Å. An element's sites are numbered as they come in the structure. The real crystal's pattern can be another.", "It isn't an altermagnet, since a translation takes one spin's atoms to the other's, which makes the two spins' bands the same at every k-point. None of the orders that were searched is one.", "The remaining notes are on the crystal's structure and ground state.", "The crystal's relaxation moved far from the starting structure."]}}